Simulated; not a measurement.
{"formula": "SrMoO4", "space_group": "I4_1/a", "property": "relaxed structure and ground state", "method": {"name": "RPBE", "program": "dft", "in_general": "The crystal is relaxed with density functional theory in a plane-wave PAW code, using RPBE, a GGA functional, with spin. DFT starts from a learned potential's guess (PET-MAD or PET-OMat) where that lies near the starting structure, and from the starting structure too where the guess goes far. A few collinear magnetic orders are tried wherever a moment survives, and the relaxation keeps the starting symmetry unless such an order lowers it. All this is at 0 K, for perfectly ordered crystals, without zero-point energy, spin–orbit coupling, a Hubbard U or long-range dispersion forces."}, "structure": {"origin_choice": 2, "cell": {"a": 5.545, "c": 12.484}, "sites": [["Sr", "4a", 0, 0.25, 0.125], ["Mo", "4b", 0, 0.25, 0.625], ["O", "16f", 0.1275, 0.0122, 0.7037]], "relaxed_in": "RPBE", "starting_structure": "a measured one from the Crystallography Open Database", "before_relaxation": {"space_group": "I4_1/a", "origin_choice": 2, "cell": {"a": 5.395, "c": 12.026}, "sites": [["Sr", "4a", 0, 0.25, 0.125], ["Mo", "4b", 0, 0.25, 0.625], ["O", "16f", 0.1354, 0.0127, 0.7067]]}}, "values": {"volume_Å3_per_atom": 16.0, "density_g_per_cm3": 4.28, "formation_energy_eV_per_atom": -2.457, "band_gap_eV": 3.76, "least_direct_gap_eV": 3.76, "magnetic_order": "none"}, "measured": ["Measured at an unlisted temperature: a = 5.395 Å and c = 12.026 Å (Bernuy-Lopez et al., Chemistry of Materials, 2007; COD 4001303). The relaxed volume is 9.7% larger. In the measured cell, the relaxed fractional coordinates put every atom within 0.06 Å of its measured place."], "notes_on_the_results": {"notes": ["Relaxed SrMoO₄: space group I4_1/a, 12 atoms in the primitive cell, 16.00 Å³ per atom, 4.28 g/cm³", "Neighbours: Sr has 8 O (4 at 2.68 and 4 at 2.71 Å) [SrO₈ triangular dodecahedron]. Mo has 4 O at 1.79 Å [MoO₄ tetrahedron]. O has 1 Mo at 1.79 Å and 2 Sr at 2.68 and 2.71 Å. The shortest Sr–Mo distance is 3.92 Å.", "Formation energy: −2.457 eV per atom, from fcc Sr (space group Fm-3m, ferromagnetic in RPBE, unlike the real metal), bcc Mo (space group Im-3m) and O₂ molecules.", "Magnetism: no moments survive from a start with parallel spins.", "Band gap (RPBE): 3.76 eV, direct, at Γ."]}, "run_times": {"this_calculation": ["RPBE single point, 2 runs (12 atoms): 4 s (200 k-points) and 7 s (75 k-points, spin-polarised) on 4 vCPUs (Intel Xeon).", "RPBE relaxation (12 atoms, 75 k-points, 8 steps): 15 s on 4 vCPUs (Intel Xeon).", "RPBE single point with band energies, 2 runs (12 atoms, 4×4×4 k-mesh): 2 s (bands at 3 k-points) and 5 s (bands at 44 k-points) on 4 vCPUs (Intel Xeon).", "Together these used 2.2 vCPU-minutes."]}}